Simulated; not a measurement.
{"formula": "Sr2ScZrO6", "space_group": "P2_1/c", "property": "magnetic moments under pressure", "method": {"name": "r²SCAN, from cells of slightly less and more volume with the shape and atoms relaxed, at 0 K", "program": "dft", "known_error": "In our tests of r²SCAN on three strongly magnetic metals, the net moment's fall with pressure was within 12% of the measured one in two of them, but three times too small in YFe₂, and in 29 crystals whose d ln m/d ln V was 1 or more, another meta-GGA found no magnetic order in half, and typically differed by a factor of two in the rest."}, "notes": ["The remaining notes are on the crystal's structure and ground state.", "r²SCAN can give a metal moments that are too large, or that the real one lacks, and can choose the wrong order."], "caution": "The crystal's structure or ground state is in some doubt; see the notes after the results.", "structure": {"cell": {"a": 5.78, "b": 5.831, "c": 10.018, "beta": 125.13}, "sites": [["Sr", "4e", 0.2423, 0.0311, 0.7494], ["Sc", "2a", 0, 0, 0], ["Zr", "2d", 0.5, 0, 0.5], ["O", "4e", 0.1799, 0.2166, 0.4635], ["O", "4e", 0.2468, 0.7181, 0.4625], ["O", "4e", 0.3208, 0.018, 0.2504]], "relaxed_in": "r²SCAN", "starting_structure": "a calculated one from the Alexandria database"}, "values": {"log_moment_slope_with_log_volume": 0.36, "hydrostatic_bulk_modulus_GPa": 140}, "ground_state": {"method": "r²SCAN", "program": "dft", "energy_above_hull_meV_per_atom": 83, "magnetic_order": "ferromagnetic"}, "notes_on_the_results": {"notes": ["With 2% less and more volume (steps of 0.02 in ln V), and the shape and atoms relaxed, in the same magnetic order, the pressure changes by +2.91 and −2.68 GPa, which is a bulk modulus of 140 GPa. Each 1% of volume changes a by 0.32%, b by 0.34% and c by 0.34%, and the angles too.", "The integral of the spin density's size, which is 0.12 μB per atom, changes by −0.71% when squeezed and by +0.74% when stretched, so d ln m/d ln V is 0.36. The net moment doesn't change.", "The remaining notes are on the crystal's structure and ground state.", "The crystal's carriers and moments are those of holes in its anions' p bands. A functional without exact exchange spreads such holes too far, and so can a hybrid on the same symmetric structure. A real crystal would probably trap them, on single anions or in bonds between two, and not be a magnetic metal."]}, "run_times": {"this_property": ["r²SCAN relaxation in a fixed cell, 7 runs (20 atoms, 350 k-points, spin-polarised): from 44 s to 97 s (both of those: 3 steps) on 16 vCPUs, summing to 7.6 min."]}}